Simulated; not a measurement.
{"formula": "Mn2SiO3(OH)2·H2O", "space_group": "Pca2_1", "property": "magnetic ground state among collinear orders", "method": {"name": "r²SCAN+U+rVV10 (U = 1.7 eV on Mn)", "program": "dft", "known_error": "On oxides and halides with a U in our tests, it told rightly whether a magnet has a net moment or is an antiferromagnet in 158 of 184, missed measured ordered moments by 0.3 μB on average, and gave an order to 10 of 11 that really have none. Its competing phases and elements may have used one too. Put on one zero, their energies agreed within 0.13 meV per atom in nine of ten, but about one magnetic run in fifty ended in another state."}, "notes": ["The moments are spins alone, and a site's is that within a sphere whose radius is about 0.4 of its atom's shortest bond.", "A label such as Mn1 counts that element's sites, in the structure's order.", "In our tests on oxides of divalent Mn or Ni, the gap in r²SCAN with a U was mostly too narrow, by up to 1.8 eV."], "caution": "Some of these results are doubtful; see the notes after them.", "values": {"magnetic_order": "antiferromagnetic", "kind_of_order_is_decided_in_this_method": true, "net_moment_μB_per_formula_unit": 0.0, "site_moments_μB": {"Mn1": [4.21, -4.21], "Mn2": [4.21, -4.21]}, "list_of_orders": [{"order": "spins opposed in all of the Mn2–Mn2 pairs at 3.10 Å, none of the Mn1–Mn2 pairs at 3.16 Å, none at 5.47 Å and all of the Mn2–Mn2 pairs at 6.05 Å", "energy_meV_per_magnetic_atom": -16.7}, {"order": "the ground state's order (spins opposed in all of the Mn2–Mn2 pairs at 3.10 Å, none of the Mn1–Mn2 pairs at 3.16 Å, all at 5.47 Å and all of the Mn2–Mn2 pairs at 6.05 Å)", "energy_meV_per_magnetic_atom": -16.6}, {"order": "spins opposed in all of the Mn2–Mn2 pairs at 3.10 Å, half of the Mn1–Mn2 pairs at 3.16 Å, half at 5.47 Å and none of the Mn2–Mn2 pairs at 6.05 Å", "energy_meV_per_magnetic_atom": -15.9}, {"order": "parallel spins", "energy_meV_per_magnetic_atom": 0}]}, "structure": {"cell": {"a": 12.672, "b": 7.178, "c": 5.322}, "sites": [["Mn", "4a", 0.0409, 0.1696, 0], ["Mn", "4a", 0.1891, 0.183, 0.4797], ["H", "4a", -0.0006, 0.334, 0.5038], ["H", "4a", 0.0636, 0.4804, 0.6795], ["H", "4a", 0.1187, 0.889, 0.2335], ["H", "4a", 0.1818, 0.4601, 0.1288], ["Si", "4a", 0.1855, 0.7879, 0.7949], ["O", "4a", 0.0518, 0.3432, 0.6446], ["O", "4a", 0.0727, 0.6913, 0.7492], ["O", "4a", 0.0754, 0.9851, 0.3078], ["O", "4a", 0.1762, 0.3256, 0.1316], ["O", "4a", 0.1818, 0.0124, 0.8076], ["O", "4a", 0.2307, 0.7172, 0.0738]], "relaxed_in": "r²SCAN+U+rVV10 (U = 1.7 eV on Mn)", "starting_structure": "a measured one from the Crystallography Open Database"}, "ground_state": {"method": "r²SCAN+U+rVV10", "program": "dft", "energy_above_hull_meV_per_atom": 0}, "notes_on_the_results": {"notes": ["By their coarse meshes of k-points, the list's energies can be several meV off.", "Spins are opposed in all of the Mn2–Mn2 pairs at 3.08 Å and in none of the Mn1–Mn2 pairs at 3.17 Å. The spins form (100) layers 1.0 to 1.9 Å apart, two up and two down.", "This is the lowest state found from 52 collinear starts. The list's distances and energies, per Mn, are from rougher runs with fewer k-points, on the structure relaxed from parallel spins. With the two compared states relaxed and with the full k-points, this state lies 17.5 meV per Mn below parallel spins. The order that is lowest in the list has no final run to set against this one, so the pattern of the opposed spins is in doubt. The list leaves out further states, from −15.8 up."]}}